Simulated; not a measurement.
{"formula": "CdZnS2", "space_group": "I-42d", "property": "piezoelectric response", "method": {"name": "r²SCAN, from the Berry phases and stresses of strained cells, the Born charges and the vibrations at Γ, at 0 K", "program": "dft", "known_error": "In our tests of r²SCAN on three crystals like wurtzite, d₃₃ was 2 to 20% from the measured one, and a soft crystal's coefficients, or those whose electrons' and atoms' parts largely cancel, can be much further off."}, "notes": ["The coefficients are the independent ones of one domain, in Voigt's notation, with x along a and y in the plane of a and b. e is for a held strain, and d for a free crystal. Both change sign in the inverted crystal.", "The remaining notes are on the crystal's structure and ground state.", "The gap in r²SCAN is typically 20 to 30% too narrow, by our tests."], "caution": "Some of these results are doubtful; see the notes after them.", "values": {"largest_longitudinal_e_C_per_m2": 0.28, "largest_longitudinal_d_pC_per_N": 3.9, "largest_shear_d_pC_per_N": 7.0, "size_of_hydrostatic_d_pC_per_N": 0.0, "largest_longitudinal_g_mV_m_per_N": 47.8, "largest_thickness_coupling_k2_percent": 0.8, "largest_shear_thickness_coupling_k2_percent": 2.0, "largest_clamped_film_e31f_C_per_m2": 0.25, "largest_harvesting_figure_GPa": 0.79, "e_C_per_m2": {"e14": 0.24, "e36": 0.25}, "d_pC_per_N": {"d14": 6.6, "d36": 7.0}, "elastic_constants_GPa": {"C11": 90.3, "C12": 59.9, "C13": 59.4, "C33": 84.6, "C44": 35.9, "C66": 35.2}}, "structure": {"cell": {"a": 5.661, "c": 11.116}, "sites": [["Cd", "4a", 0, 0, 0], ["Zn", "4b", 0, 0, 0.5], ["S", "8d", 0.2803, 0.25, 0.125]], "relaxed_in": "r²SCAN", "starting_structure": "a calculated one from the Alexandria database"}, "ground_state": {"method": "r²SCAN", "program": "dft", "energy_above_hull_meV_per_atom": 8, "magnetic_order": "none"}, "notes_on_the_results": {"notes": ["The longitudinal e is largest in size along (x, y, z) = (0.58, 0.58, 0.58), at +0.28 C/m². Of that, −0.73 comes from the electrons with the atoms held, and +1.01 from the atoms' shifts, to which the vibration at 250 cm⁻¹ (72% S and 18% Zn, by kinetic energy) gives +0.61.", "A plate's most nearly longitudinal thickness vibration has a coupling k² of up to 0.8%, with the plate's normal along (x, y, z) = (0.58, 0.58, 0.58). Along it, the static permittivity with the cell held is 9.0, and the stiffness against stretching is 117 GPa. A shear thickness vibration's k² is up to 2.0%, with the normal along (x, y, z) = (0.71, 0.00, 0.70). Its motion is along (x, y, z) = (0.00, 1.00, 0.00), with an e of 0.24 C/m² in size and a stiffness at zero field of 35.6 GPa. The static permittivity along that normal is 9.0.", "In a film that its substrate holds in the plane, the transverse coefficient e₃₁,f, which is the charge on its faces for a stretch in the plane, is up to 0.25 C/m² in size, with the film's normal along (x, y, z) = (0.57, 0.57, 0.59). With that normal, e₃₁,f is −0.25 C/m² for a stretch along (x, y, z) = (0.71, −0.71, 0.00), against −0.24 for one across that. Of the −0.25, +0.66 comes from the electrons with the atoms held, and −0.91 from the atoms' shifts, to which the vibration at 243 cm⁻¹ (74% S, 15% Zn and 11% Cd, by kinetic energy) gives −0.48. The harvesting figure e₃₁,f²/ε is up to 0.79 GPa, with the normal along (x, y, z) = (0.57, 0.57, 0.59), where the film's relative permittivity is 9.0.", "In size, the largest longitudinal d is 3.9 pC/N, along (x, y, z) = (0.58, 0.58, 0.58). The largest voltage coefficient g of a plate with electrodes on its faces, which is d over the free crystal's permittivity, both along its normal, is 47.8 mV m/N, along (x, y, z) = (0.58, 0.58, 0.58). The largest shear coefficient of any cut is 7.0 pC/N in size, with the field along c, and the shear in the plane normal to the field. The crystal isn't polar, so an equal pressure on all sides gives no polarisation.", "The electrons' and the atoms' parts largely cancel, so e and the figures that follow from it are rough."]}, "run_times": {"this_property": ["r²SCAN DFPT Γ-point phonons, permittivity and Born charges with their ground state (8 atoms, 75 k-points, further k-points of its own for the field's response): 26 s on 16 vCPUs (AMD EPYC).", "r²SCAN single point with Berry-phase polarisation, 5 runs (8 atoms, 6×6×6 k-mesh): 17 to 43 s each on 4 vCPUs (AMD EPYC), summing to 2.6 min.", "Together these used 17 vCPU-minutes."]}}